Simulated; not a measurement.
{"formula": "TaW", "space_group": "Pm-3m", "property": "plasma frequency and Fermi velocity", "method": {"name": "r²SCAN", "program": "The DFT code and BoltzTraP2 26.3.1", "known_error": "In our tests on 28 metals, its plasma frequencies missed the measured ones by 13% in the median and were mostly too high, most of all in the magnets Fe and FeSn, at 1.7 and 2.6 times the measured."}, "notes": ["BoltzTraP2 interpolated the bands from 231 irreducible k-points. The sums over the Fermi surface are at 300 K, without spin–orbit coupling. The plasma frequency is Drude's, unscreened. All electrons are taken to have one mean free path λ, which isn't calculated. Correlations that make electrons heavier are left out."], "values": {"plasma_frequency_eV": 8.06, "rms_fermi_velocity_1e5_m_per_s": 7.21, "resistivity_times_mean_free_path_1e-16_ohm_m2": 6.22}, "structure": {"cell": {"a": 3.227}, "sites": [["Ta", "1a", 0, 0, 0], ["W", "1b", 0.5, 0.5, 0.5]], "relaxed_in": "r²SCAN", "starting_structure": "a calculated one from the Open Quantum Materials Database"}, "ground_state": {"method": "r²SCAN", "program": "dft", "energy_above_hull_meV_per_atom": 9, "magnetic_order": "none"}, "notes_on_the_results": {"notes": ["The remaining notes are on the crystal's structure and ground state.", "The crystal lies 9 meV per atom above another structure of this formula, one from OQMD in space group Imma."]}, "run_times": {"this_property": ["r²SCAN single point with band energies, 3 runs (2 atoms, 1,372 k-points): from 3 s (bands at 91 k-points) to 6 s (bands at 231 k-points) on 4 vCPUs, summing to 12 s.", "BoltzTraP2, band interpolation and Boltzmann transport, 2 runs (2 atoms, 3 bands): 11 s (231 irreducible k-points) and 12 s (91 irreducible k-points) on 4 vCPUs (AMD EPYC).", "Together these used 2.3 vCPU-minutes."]}}